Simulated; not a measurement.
{"formula": "Zn3MnS4", "space_group": "Pmn2_1", "property": "Bader charges", "method": {"name": "r²SCAN, with Bader's analysis of the density", "program": "our DFT code", "known_error": "In our tests on over 100 crystals, our DFT code's and VASP's mean charges of an element differed by 0.01 e in the median, and by about 0.3 e at most, in perchlorates, where our DFT code's match a calculation with all the electrons."}, "notes": ["A Bader charge is not an oxidation state: in a salt it's usually smaller, and in an alloy it also counts how the atoms share the space.", "Our own script averages the atoms' charges, and gives any maximum of the density on a bond between two like atoms of a non-metal or metalloid to those atoms.", "The remaining notes are on the crystal's structure and ground state.", "r²SCAN can choose the wrong magnetic order, or give one to a crystal that really has none."], "caution": "The crystal's structure or ground state is in some doubt; see the notes after the results.", "structure": {"cell": {"a": 7.827, "b": 6.771, "c": 6.309}, "sites": [["Zn", "2a", 0, 0.1745, 0], ["Zn", "4b", 0.2466, 0.3374, 0.5005], ["Mn", "2a", 0, 0.8361, 0.3416], ["S", "2a", 0, 0.1873, 0.3742], ["S", "2a", 0, 0.8364, 0.924], ["S", "4b", 0.2381, 0.3409, 0.8743]], "relaxed_in": "r²SCAN", "starting_structure": "a calculated one from the Alexandria database"}, "values": {"mean_charges_e": {"Zn": 0.97, "Mn": 1.23, "S": -1.04}, "mean_basin_volumes_Å3": {"Zn": 13.2, "Mn": 14.3, "S": 28.3}}, "ground_state": {"method": "r²SCAN", "program": "our DFT code", "energy_above_hull_meV_per_atom": 78, "magnetic_order": "antiferromagnetic"}, "notes_on_the_results": {"notes": ["The remaining notes are on the crystal's structure and ground state.", "Another structure of this formula, one from the Materials Project in space group P3m1, lies 67 meV per atom below the crystal.", "Without a U, the gap in r²SCAN of a compound with moments on an open d shell can be several times too narrow."]}, "run_times": {"this_property": ["Our DFT code, r²SCAN single point with Bader charges (32 atoms, 54 k-points, spin-polarised): 2.2 min on 16 vCPUs (Intel Xeon)."]}}